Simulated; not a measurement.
{"formula": "C4H8BF4LiO", "space_group": "P2_1/c", "property": "spin–orbit splittings at the band edges", "method": {"name": "r²SCAN with spin–orbit coupling", "program": "dft", "known_error": "In our tests on 11 semiconductors with no atom heavier than tellurium, r²SCAN's split-off energies were typically 5% under the measured ones (in Carrier and Wei, arXiv:cond-mat/0403409), while its gaps are usually too narrow, and its spin splittings have had only one test against measurement (Sakano et al., arXiv:1205.3005)."}, "notes": ["The bands, and so the gap, were made self-consistent with spin–orbit coupling, with no atom moved.", "The crystal has an inversion, which with time reversal keeps every level twofold, so no band's spins are split.", "The remaining notes are on the crystal's structure and ground state.", "The gap in r²SCAN+rVV10 is typically 20 to 30% too narrow, by our tests."], "caution": "The crystal's structure or ground state is in some doubt; see the notes after the results.", "structure": {"cell": {"a": 8.359, "b": 8.976, "c": 9.635, "beta": 110.21}, "sites": [["Li", "4e", 0.0401, 0.1616, 0.3565], ["H", "4e", 0.1587, 0.0329, 0.8827], ["H", "4e", 0.3812, 0.0679, 0.9296], ["H", "4e", 0.2412, 0.1532, 0.663], ["H", "4e", 0.1884, 0.4887, 0.6425], ["H", "4e", 0.4267, 0.1274, 0.6142], ["H", "4e", 0.3744, 0.5809, 0.641], ["H", "4e", 0.409, 0.1588, 0.3241], ["H", "4e", 0.4539, 0.6442, 0.2798], ["B", "4e", 0.1515, 0.6779, 0.9299], ["C", "4e", 0.2706, 0.0818, 0.965], ["C", "4e", 0.3325, 0.2082, 0.6218], ["C", "4e", 0.3075, 0.0255, 0.121], ["C", "4e", 0.4131, 0.1539, 0.2124], ["O", "4e", 0.2377, 0.2385, 0.9734], ["F", "4e", 0.0364, 0.7152, 0.3411], ["F", "4e", 0.0966, 0.5368, 0.866], ["F", "4e", 0.1387, 0.6803, 0.0718], ["F", "4e", 0.3142, 0.707, 0.9362]], "relaxed_in": "r²SCAN+rVV10", "starting_structure": "one from the Crystallography Open Database, whose cell is measured, but whose atoms' places may be assumed or poorly refined"}, "values": {"r²SCAN_gap_without_the_coupling_eV": 6.38, "r²SCAN_gap_with_the_coupling_eV": 6.38, "valence_top_at": "Γ", "conduction_bottom_at": "Γ", "valence_spin_splitting_meV": 0, "valence_spin_splitting_coefficient_α_eV_Å": 0, "conduction_spin_splitting_meV": 0, "conduction_spin_splitting_coefficient_α_eV_Å": 0}, "ground_state": {"method": "r²SCAN+rVV10", "program": "dft", "energy_above_hull_meV_per_atom": 101, "magnetic_order": "none"}, "notes_on_the_results": {"notes": ["Without the coupling, neither edge is a threefold level that lies clear of the other bands, so no split-off energy is given.", "The remaining notes are on the crystal's structure and ground state.", "The crystal's relaxation moved far from the starting structure.", "Its volume ends 9% smaller and its cell's a ends 7% shorter than in the measured structure from which it began. The calculation leaves out thermal and zero-point expansion."]}, "run_times": {"this_property": ["r²SCAN single point, 2 runs (76 atoms): 8 s (16 k-points) and 15 s (60 k-points) on 16 vCPUs (AMD EPYC).", "r²SCAN single point with band energies, 2 runs (76 atoms, 16 k-points): 13 s (bands at 5 k-points) and 22 s (bands at 46 k-points) on 16 vCPUs (AMD EPYC).", "r²SCAN+SOC single point with band energies (76 atoms, 16 k-points, with a search for the band edges over many further k-points): 31 s on 16 vCPUs (AMD EPYC).", "Together these used 24 vCPU-minutes."]}}